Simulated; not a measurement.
{"formula": "Ga2AlSb3", "space_group": "I-4m2", "property": "point defect", "of": {"defect": "Al on Ga's site"}, "method": {"name": "r²SCAN+rVV10 supercell at one k-point, searched from several starting structures in PBEsol, corrected for its size, and set against HSE06's band edges", "program": "VASP 6.6.1, with our DFT code for the band edges and the permittivity, and pydefect 0.10.1 for the correction", "known_error": "This sort of defect wasn't checked systematically, but donors' levels deeper than 0.1 eV were 0.4 eV from measured ones on average, and anion vacancies' 0.6 eV; formation energies were 0.5 eV off for Schottky and Frenkel pairs, nearly all in halides, and a like calculation of neutral oxygen vacancies was 0.8 eV off."}, "notes": ["Charges from +2 to −2 were calculated, in a supercell of 54 atoms whose images lie 13.0 Å apart. There, at one mean-value k-point, away from Γ, VASP relaxed 15 defect structures with PBEsol, and then, with r²SCAN+rVV10, the best at each charge that the defect held. A relaxation stops, often at its first step in the second functional, once it is predicted to gain under 4 meV more in the first or 8 meV in the second, and that gain is counted. One that runs out of steps may have up to 50 meV left. The size correction (after Kumagai and Oba) uses a static permittivity of 14.3 to 14.4 by axis.", "An electron that might trap itself beside it wasn't sought. Only the nearest neighbours are listed, so longer bonds may be left out.", "The remaining notes are on the crystal's structure and ground state.", "Without spin–orbit coupling, a narrow gap in r²SCAN+rVV10 of a compound of Sb, Te, Hg or Tl can be too wide as well as too narrow.", "With spin–orbit coupling a gap in r²SCAN+rVV10 is usually too narrow, so it needn't be nearer the real one than the gap without."], "structure": {"cell": {"a": 4.329, "c": 18.37}, "sites": [["Ga", "4e", 0, 0, 0.3328], ["Al", "2a", 0, 0, 0], ["Sb", "2c", 0, 0.5, 0.25], ["Sb", "4f", 0, 0.5, 0.584]], "relaxed_in": "r²SCAN+rVV10", "starting_structure": "a guess, made by putting other elements into another crystal's structure, and relaxing or resizing it with learned potentials"}, "values": {"host_band_gap_eV": 1.18, "stable_charges": [0], "transition_levels": [], "formation_energy_with_fermi_level_at_valence_band_top_eV": {"0": 0.03}, "formation_energy_with_fermi_level_in_mid_gap_eV": 0.03, "growth_for_these_energies": {"favours_the_defect": "most", "chemical_potentials_from_elements_at_0_K_eV": {"Al": -0.47, "Ga": -0.41}, "in_equilibrium_with": ["solid AlSb from the Materials Project", "solid GaSb from the Materials Project"]}}, "ground_state": {"method": "r²SCAN+rVV10", "program": "our DFT code", "energy_above_hull_meV_per_atom": 3, "magnetic_order": "none"}, "notes_on_the_results": {"notes": ["Aligned by the mean electrostatic potential, HSE06's valence-band top lies 0.16 eV below r²SCAN+rVV10's, and its conduction-band bottom 0.19 eV above r²SCAN+rVV10's, whose gap is 0.83 eV with the supercell's settings. These values leave out spin–orbit coupling, which narrows the ground state's gap by 0.21 eV. Unless it is said below, a deep level stays put while those edges move, so its depth changes by that edge's shift.", "The defect is neutral at every Fermi level, with no level in the gap.", "At a charge of 0, it has 4 Sb at 2.66 Å, where Ga had 4 Sb at 2.65 Å.", "These energies put the crystal 3 meV per atom above its competing phases of other formulas, which is within the functional's error, so it is taken as level with them, which narrows the chemical potentials' range or fixes them."]}, "run_times": {"this_property": ["Our DFT code, r²SCAN single point, 2 runs (6 atoms): 6 s (64 k-points) and 9 s (243 k-points) on 4 vCPUs (AMD EPYC).", "Our DFT code, r²SCAN single point with band energies, 3 runs (6 atoms, 147 k-points): from 7 s (bands at 4 k-points) to 14 s (bands at 92 k-points) on 4 vCPUs (AMD EPYC), summing to 29 s.", "Our DFT code, HSE06 single point with band energies (6 atoms, 147 k-points, bands at 3 k-points): 72 s on 16 vCPUs (AMD EPYC).", "Our DFT code, r²SCAN DFPT Γ-point phonons, permittivity and Born charges with their ground state (6 atoms, 147 k-points, 1,176-point k-mesh for the density and further k-points of its own for the field's response): 53 s on 16 vCPUs (AMD EPYC).", "pydefect, finite-size charge corrections, 12 runs: 2 s each on 4 vCPUs (Intel Xeon), summing to 24 s.", "Its runs, timed or not, include those on the perfect crystal, and any on an element, but not those behind its hull of competing phases."]}}